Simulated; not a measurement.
{"formula": "Hg3Se2Cl2", "space_group": "I2_13", "property": "Bader charges", "method": {"name": "r²SCAN+rVV10, with Bader's analysis of the density", "program": "our DFT code", "known_error": "In our tests on over 100 crystals, our DFT code's and VASP's mean charges of an element differed by 0.01 e in the median, and by about 0.3 e at most, in perchlorates, where our DFT code's match a calculation with all the electrons."}, "notes": ["A Bader charge is not an oxidation state: in a salt it's usually smaller, and in an alloy it also counts how the atoms share the space.", "Our own script averages the atoms' charges, and gives any maximum of the density on a bond between two like atoms of a non-metal or metalloid to those atoms.", "The values leave out spin–orbit coupling.", "The remaining notes are on the crystal's structure and ground state.", "The gap in r²SCAN+rVV10 is typically 20 to 30% too narrow, by our tests."], "structure": {"cell": {"a": 9.058}, "sites": [["Hg", "12b", 0.3084, 0, 0.25], ["Se", "8a", 0.2768, 0.2768, 0.2768], ["Cl", "8a", 0.0189, 0.0189, 0.0189]], "relaxed_in": "r²SCAN+rVV10", "starting_structure": "a measured one from the Crystallography Open Database"}, "values": {"mean_charges_e": {"Hg": 0.58, "Se": -0.22, "Cl": -0.65}, "mean_basin_volumes_Å3": {"Hg": 23.5, "Se": 29.6, "Cl": 28.0}}, "ground_state": {"method": "r²SCAN+rVV10", "program": "our DFT code", "energy_above_hull_meV_per_atom": 0, "magnetic_order": "none"}, "run_times": {"this_property": ["Our DFT code, r²SCAN+rVV10 single point with Bader charges (14 atoms, 5×5×5 k-mesh): 32 s on 4 vCPUs (AMD EPYC)."]}}